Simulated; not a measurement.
{"series": "Permittivity and gap: perovskite ATiO₃ with 1 Nd for A and 1 Al for Ti in 8 formula units, with its cations in a quasi-random order, stress-free", "what_changes": "A", "about": "These values are gathered from the members' own records, and the series may have further members that aren't given here. A pair of members is compared in the methods that have both. The methods disagree on it if two put it in opposite orders, each by more than any stated margin, and it's otherwise too close to tell if one is within that margin. Signs are counted likewise. A percentage is null where the mean size is within the margin. Agreement between methods doesn't show that they're right.", "quantities": [{"quantity": "1000 over the mean static permittivity", "methods_and_checks": [{"for": ["Ba"], "about": "DFT in VASP at 0 K, in small ordered cells, from structures that the learned potential PET-MAD proposed. Each functional has its own relaxations. A ferroelectric cell's permittivity is that of one frozen domain. So a dopant or strain that makes it more polar can lower it here, and yet raise it at room temperature, by bringing the Curie point nearer. No such permittivity has a check against measurements. Of the checks against measurements that bear on such cells, r²SCAN+rVV10 passed 2 and missed 3, as the members' records say. It missed the check of changes with doping and alloying. A doped cell is one arrangement in one shape of cell, either of which can decide the sign of a change."}, {"for": ["Ca"], "about": "DFT in VASP at 0 K, in small ordered cells, from structures that the learned potential PET-MAD proposed. Each functional has its own relaxations. A ferroelectric cell's permittivity is that of one frozen domain. So a dopant or strain that makes it more polar can lower it here, and yet raise it at room temperature, by bringing the Curie point nearer. No such permittivity has a check against measurements. Of the checks against measurements that bear on such cells, r²SCAN+rVV10 passed 2 and missed 3, as the members' records say. It missed the check of changes with doping and alloying. A doped cell is one arrangement in one shape of cell, either of which can decide the sign of a change. Undoped CaTiO₃'s permittivity in r²SCAN+rVV10 is about 290 to 590 along its axes, against a measured 170 at room temperature (quoted by Železný and others)."}, {"for": ["Sr"], "about": "DFT in VASP at 0 K, in small ordered cells, from structures that the learned potential PET-MAD proposed. Each functional has its own relaxations. A ferroelectric cell's permittivity is that of one frozen domain. So a dopant or strain that makes it more polar can lower it here, and yet raise it at room temperature, by bringing the Curie point nearer. No such permittivity has a check against measurements. Of the checks against measurements that bear on such cells, r²SCAN+rVV10 passed 2 and missed 3, as the members' records say. It missed the check of changes with doping and alloying. A doped cell is one arrangement in one shape of cell, either of which can decide the sign of a change. Undoped SrTiO₃ is slightly ferroelectric here in r²SCAN+rVV10 and PBEsol, but not in the LDA, so a change that undoes this can raise its permittivity. The real crystal isn't polar even when cold, because of its ions' quantum motion, which is left out here."}], "members": [{"member": "Ba", "note": "By formal charges, its ions' shifts give a polarisation in µC/cm² of 15.6 in r²SCAN+rVV10, 15.7 in PBEsol and 11.1 in the LDA. Its own record lists a doubt.", "r²SCAN+rVV10": 11.4, "PBEsol": 9.9, "LDA": 6.6}, {"member": "Ca", "note": "By formal charges, its ions' shifts give a polarisation in µC/cm² of 3.8 in r²SCAN+rVV10, 4.7 in PBEsol and 2.7 in the LDA. Its own record lists a doubt.", "r²SCAN+rVV10": 6.5, "PBEsol": 5.4, "LDA": 9.2}, {"member": "Sr", "note": "By formal charges, its ions' shifts give a polarisation in µC/cm² of 4.5 in r²SCAN+rVV10, 6 in PBEsol and 3.8 in the LDA. Its own record lists a doubt.", "r²SCAN+rVV10": 5.3, "PBEsol": 4.7, "LDA": 6.7}], "agreement": {"margin": 0.3, "all methods": {"on_each_member's_sign": {"agree": 3, "disagree": 0}, "on_each_pair's_order": {"agree": 1, "disagree": 1, "too_close_to_tell": 1}}, "PBEsol against r²SCAN+rVV10": {"on_each_member's_sign": {"agree": 3, "disagree": 0}, "on_each_pair's_order": {"agree": 3, "disagree": 0}, "mean_difference": -1.07, "mean_absolute_difference_as_percent_of_the_mean_size": 13.8, "mean_absolute_difference_in_changes_between_members_as_percent_of_their_mean_size": 14.8}, "LDA against r²SCAN+rVV10": {"on_each_member's_sign": {"agree": 3, "disagree": 0}, "on_each_pair's_order": {"agree": 1, "disagree": 1, "too_close_to_tell": 1}, "mean_difference": -0.233, "mean_absolute_difference_as_percent_of_the_mean_size": 38.4, "mean_absolute_difference_in_changes_between_members_as_percent_of_their_mean_size": 123.0}}}, {"quantity": "the permittivity between fields of ±1 MV/cm along the most polarisable axis", "methods_and_checks": ["DFT in VASP at 0 K, in small ordered cells, from structures that the learned potential PET-MAD proposed. Each functional has its own relaxations. Of the checks against measurements that bear on such cells, r²SCAN+rVV10 passed none and missed 1, as the members' records say. A doped cell is one arrangement in one shape of cell, either of which can decide the sign of a change."], "members": [{"member": "Ba", "note": "The field switches it in every functional. Its own record lists a doubt.", "r²SCAN+rVV10": 221.0, "PBEsol": 224.0, "LDA": 193.0}, {"member": "Ca", "note": "Its own record lists a doubt.", "r²SCAN+rVV10": 124.0, "PBEsol": 135.0, "LDA": 99.8}, {"member": "Sr", "note": "Its own record lists a doubt.", "r²SCAN+rVV10": 137.0, "PBEsol": 149.0, "LDA": 116.0}], "agreement": {"margin": 5.8, "all methods": {"on_each_member's_sign": {"agree": 3, "disagree": 0}, "on_each_pair's_order": {"agree": 3, "disagree": 0}}, "PBEsol against r²SCAN+rVV10": {"on_each_member's_sign": {"agree": 3, "disagree": 0}, "on_each_pair's_order": {"agree": 3, "disagree": 0}, "mean_difference": 8.67, "mean_absolute_difference_as_percent_of_the_mean_size": 5.4, "mean_absolute_difference_in_changes_between_members_as_percent_of_their_mean_size": 9.3}, "LDA against r²SCAN+rVV10": {"on_each_member's_sign": {"agree": 3, "disagree": 0}, "on_each_pair's_order": {"agree": 3, "disagree": 0}, "mean_difference": -24.4, "mean_absolute_difference_as_percent_of_the_mean_size": 15.2, "mean_absolute_difference_in_changes_between_members_as_percent_of_their_mean_size": 7.2}}}, {"quantity": "the gap, in eV", "methods_and_checks": ["DFT in VASP at 0 K, in small ordered cells, from structures that the learned potential PET-MAD proposed. Each functional has its own relaxations, but for the hybrids and any G₀W₀, which are on the r²SCAN+rVV10 structures. Of the checks against measurements that bear on such cells, HSE06 passed 1 and missed none, as the members' records say. A doped cell is one arrangement in one shape of cell, either of which can decide the sign of a change."], "members": [{"member": "Ba", "note": "Its own record lists a doubt.", "r²SCAN+rVV10": 2.52, "PBEsol": 2.15, "LDA": 1.99, "HSE06": 3.64, "dielectric-dependent hybrid": 3.64}, {"member": "Ca", "note": "Its own record lists a doubt.", "r²SCAN+rVV10": 2.76, "PBEsol": 2.4, "LDA": 2.39, "HSE06": 3.92, "dielectric-dependent hybrid": 3.92}, {"member": "Sr", "note": "Its own record lists a doubt.", "r²SCAN+rVV10": 2.38, "PBEsol": 2.06, "LDA": 2.01, "HSE06": 3.51, "dielectric-dependent hybrid": 3.51}], "agreement": {"margin": 0.02, "all methods": {"on_each_member's_sign": {"agree": 3, "disagree": 0}, "on_each_pair's_order": {"agree": 2, "disagree": 0, "too_close_to_tell": 1}}, "PBEsol against r²SCAN+rVV10": {"on_each_member's_sign": {"agree": 3, "disagree": 0}, "on_each_pair's_order": {"agree": 3, "disagree": 0}, "mean_difference": -0.35, "mean_absolute_difference_as_percent_of_the_mean_size": 13.7, "mean_absolute_difference_in_changes_between_members_as_percent_of_their_mean_size": 13.2}, "LDA against r²SCAN+rVV10": {"on_each_member's_sign": {"agree": 3, "disagree": 0}, "on_each_pair's_order": {"agree": 2, "disagree": 0, "too_close_to_tell": 1}, "mean_difference": -0.423, "mean_absolute_difference_as_percent_of_the_mean_size": 16.6, "mean_absolute_difference_in_changes_between_members_as_percent_of_their_mean_size": 42.1}, "HSE06 against r²SCAN+rVV10": {"on_each_member's_sign": {"agree": 3, "disagree": 0}, "on_each_pair's_order": {"agree": 3, "disagree": 0}, "mean_difference": 1.14, "mean_absolute_difference_as_percent_of_the_mean_size": 44.5, "mean_absolute_difference_in_changes_between_members_as_percent_of_their_mean_size": 10.5}, "dielectric-dependent hybrid against r²SCAN+rVV10": {"on_each_member's_sign": {"agree": 3, "disagree": 0}, "on_each_pair's_order": {"agree": 3, "disagree": 0}, "mean_difference": 1.14, "mean_absolute_difference_as_percent_of_the_mean_size": 44.5, "mean_absolute_difference_in_changes_between_members_as_percent_of_their_mean_size": 10.5}}}]}